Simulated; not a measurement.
{"formula": "Na2Co(CO3)2", "space_group": "P-1", "property": "electric field gradients and quadrupole couplings", "method": {"name": "r²SCAN+U (U = 2.3 eV on Co)", "program": "dft", "known_error": "In our tests on 74 crystals, none a known magnet or with a U, 83 quadrupole couplings lay typically 10% from the measured ones, but small ones can be far off, and in four salts with nearly degenerate d orbitals Fe's Mössbauer splittings were mostly 1.6 to 3 times too large."}, "notes": ["The gradients are for atoms at rest. Vzz is the tensor's principal value of largest size. A coupling is the size of eQVzz/h, for the isotope's tabulated quadrupole moment Q (Stone, IAEA, INDC(NDS)-0833, 2021). A site's number counts its element's sites in the structure's order.", "The gradients are those of the magnetic state, whose order, uneven filling of the orbitals or slight distortion can give a site a gradient or an asymmetry that the structure's symmetry forbids. Where it makes a site's atoms differ, the largest is given. An NQR line leaves out the hyperfine field of that order, which would split it.", "The remaining notes are on the crystal's structure and ground state.", "The crystal's structure is within 0.1 Å of space group R-3.", "In our tests on oxides, the gap in r²SCAN with a U missed measured ones by 0.5 eV on average, and was about as often too wide as too narrow.", "r²SCAN+U can choose the wrong magnetic order, or give one to a crystal that really has none.", "With a U, an order of the d orbitals can distort a crystal far more than it really does."], "caution": "Some of these results are doubtful; see the notes after them.", "structure": {"cell": {"a": 4.921, "b": 4.924, "c": 6.124, "alpha": 66.76, "beta": 66.67, "gamma": 60.18}, "sites": [["Na", "2i", 0.1938, 0.1939, 0.4183], ["Co", "1a", 0, 0, 0], ["C", "2i", 0.4099, 0.4112, 0.7706], ["O", "2i", 0.187, 0.3508, 0.7648], ["O", "2i", 0.3013, 0.8105, 0.2347], ["O", "2i", 0.3498, 0.6997, 0.7652]], "relaxed_in": "r²SCAN+U (U = 2.3 eV on Co)", "starting_structure": "a calculated one, made by putting other elements into a structure from the Materials Project or the Crystallography Open Database and relaxing it with the learned potential PET-OMat"}, "values": {"sites": {"Na": {"Vzz_1e21_V_per_m2": 0.035, "asymmetry": 0.73, "Vzz_axis": "at 63° to its shortest bond (to O)", "isotope": "23Na", "quadrupole_coupling_size_MHz": 0.088, "highest_NQR_line_MHz": 0.048}, "Co": {"Vzz_1e21_V_per_m2": 9.31, "asymmetry": 0.4, "isotope": "59Co", "quadrupole_coupling_size_MHz": 94.5, "highest_NQR_line_MHz": 19.9}, "C": {"Vzz_1e21_V_per_m2": 3.05, "asymmetry": 0.02}, "O1": {"Vzz_1e21_V_per_m2": -12.9, "asymmetry": 0.98, "isotope": "17O", "quadrupole_coupling_size_MHz": 7.96, "highest_NQR_line_MHz": 2.11}, "O2": {"Vzz_1e21_V_per_m2": 12.8, "asymmetry": 0.97, "isotope": "17O", "quadrupole_coupling_size_MHz": 7.9, "highest_NQR_line_MHz": 2.1}, "O3": {"Vzz_1e21_V_per_m2": 12.8, "asymmetry": 0.98, "isotope": "17O", "quadrupole_coupling_size_MHz": 7.9, "highest_NQR_line_MHz": 2.1}}}, "ground_state": {"method": "r²SCAN+U", "program": "dft", "energy_above_hull_meV_per_atom": 3, "magnetic_order": "antiferromagnetic"}, "notes_on_the_results": {"notes": ["Where the asymmetry is near 1, Vzz's sign and axis say little.", "The remaining notes are on the crystal's structure and ground state.", "The crystal's relaxation began in space group R-3 with 11 atoms in the primitive cell, and didn't keep that symmetry.", "The electrons with a U may settle in several states, and this is the lowest that a search found in this cell."]}, "run_times": {"this_property": ["r²SCAN+U single point with electric field gradients (22 atoms, 168 k-points, spin-polarised): 22 s on 16 vCPUs (AMD EPYC)."]}}